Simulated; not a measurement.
{"formula": "Ba3ThF10", "space_group": "Cmcm", "property": "relaxed structure and formation energy", "method": {"name": "r²SCAN", "program": "our DFT code", "known_error": "On oxides and halides in our tests, it missed measured formation enthalpies by 0.07 eV per atom and volumes by 1% on average. Its competing phases and elements may have used any of our builds. Put on one zero, their energies agreed within 0.13 meV per atom in nine of ten, but about one magnetic run in fifty ended in another state."}, "notes": ["The values with spin–orbit coupling rest on a further run, with no atom moved. All the others leave it out. In our tests on ThN and ThTe, the coupling raised the formation energy by 0.01 eV per atom in our DFT code, but by 0.06 and 0.03 in VASP.", "The hull is built from a list of measured and predicted phases of these elements, in the same method. Most of those were relaxed by a learned potential and then loosely by DFT, which in a few left the potential's cell as it was.", "In our tests the cohesive energies of Th to Cm missed by up to 1 eV per atom.", "A label such as Ba1 counts that element's sites, in the structure's order.", "The formation energy is relative to bcc Ba, fcc Th and F₂ molecules.", "Our list of phases has no other structure of this formula, so none was compared.", "Thorium has no stable isotope, so this crystal is radioactive.", "The gap of a halide in r²SCAN is typically 25 to 35% too narrow, by our tests.", "With spin–orbit coupling a gap in r²SCAN is usually too narrow, so it needn't be nearer the real one than the gap without."], "caution": "Some of these results are doubtful; see the notes after them.", "structure": {"cell": {"a": 11.149, "b": 13.561, "c": 6.36}, "sites": [["Ba", "4c", 0, 0.1082, 0.25], ["Ba", "8g", 0.218, 0.3918, 0.25], ["Th", "4c", 0, 0.6804, 0.25], ["F", "8e", 0.1353, 0, 0], ["F", "8f", 0, 0.4022, 0.0564], ["F", "8g", 0.1743, 0.5881, 0.25], ["F", "16h", 0.1246, 0.2239, 0.5264]], "relaxed_in": "r²SCAN", "before_relaxation": {"source": "a guess, made by putting other elements into another crystal's structure, and relaxing or resizing it with learned potentials", "space_group": "Cmcm", "cell": {"a": 11.146, "b": 13.556, "c": 6.349}, "sites": [["Ba", "4c", 0, 0.1076, 0.25], ["Ba", "8g", 0.2183, 0.392, 0.25], ["Th", "4c", 0, 0.681, 0.25], ["F", "8e", 0.1359, 0, 0], ["F", "8f", 0, 0.402, 0.057], ["F", "8g", 0.1743, 0.5881, 0.25], ["F", "16h", 0.1251, 0.2237, 0.5251]]}}, "values": {"formation_energy_eV_per_atom": -4.298, "energy_above_hull_meV_per_atom": 0, "cohesive_energy_eV_per_atom": 5.79, "band_gap_eV": 7.42, "gap_is_direct": true, "least_direct_gap_eV": 7.42, "density_g_per_cm3": 5.76, "volume_Å3_per_atom": 17.17, "magnetic_order": "none", "formation_energy_with_spin_orbit_eV_per_atom": -4.298, "band_gap_with_spin_orbit_eV": 7.25, "least_direct_gap_with_spin_orbit_eV": 7.25, "dimensions_of_bonding": 3, "is_polar": false, "nearest_neighbours_Å": {"Th–F": 2.25, "Ba–F": 2.64}, "neighbours": {"Ba1": "8 F (4 at 2.64 and 4 at 2.73 Å) [BaF₈ cube]", "Ba2": "11 F at 2.71 to 3.23 Å", "Th": "8 F (2 at 2.25, 2 at 2.31 and 4 at 2.37 Å) [ThF₈ square antiprism]", "F1": "4 Ba (2 at 2.64 and 2 at 2.71 Å)", "F2": "1 Th at 2.25 Å and 2 Ba at 2.73 Å", "F3": "1 Th at 2.31 Å and 3 Ba (1 at 2.71 and 2 at 3.23 Å)", "F4": "1 Th at 2.37 Å and 3 Ba (1 at 2.73, 1 at 2.75 and 1 at 3.06 Å)"}, "lowest_mixture_of_other_formulas": [{"formula": "BaThF6", "space_group": "P-1", "share_of_atoms": 0.571, "formation_energy_eV_per_atom": -4.384, "structure_is_by_analogy": true}, {"formula": "BaF2", "space_group": "Fm-3m", "share_of_atoms": 0.429, "formation_energy_eV_per_atom": -4.183, "structure_is_from": "the Materials Project"}], "energy_above_that_mixture_meV_per_atom": 0}, "notes_on_the_results": {"notes": ["A learned potential took the relaxation's first steps, and DFT finished it. Its relaxation looked for no distortion of lower symmetry, except any that an order of spins or orbitals brings. A separate calculation of its harmonic phonons, in the same method, gave an imaginary mode. That may mean that the crystal would distort at 0 K. These values are for the structure as given.", "Through its 8 F, Ba1 shares edges with 10 Ba and 2 Th. Through its 11 F, Ba2 shares faces with 2 Ba and 2 Th, edges with 7 Ba and 1 Th, and corners with 2 Ba and 1 Th. Through its 8 F, Th shares faces with 4 Ba, edges with 4 Ba, and corners with 2 Ba.", "The relaxed crystal is itself among the listed phases, one built by analogy with a form of Ba₃ZrF₁₀.", "No moments survive from a start with parallel spins.", "The band gap is direct, at Γ."]}, "run_times": {"relaxation_and_ground_state": ["The learned potential PET-MAD, first guess at the structure, which DFT may not use (28 atoms): 15 s on 4 vCPUs (Intel Xeon).", "Our DFT code, r²SCAN single point, 2 runs (28 atoms): 19 s (3×3×3 k-mesh) and 35 s (24 k-points, spin-polarised) on 4 vCPUs (Intel Xeon).", "Our DFT code, r²SCAN single point (28 atoms, 90 k-points): 20 s on 16 vCPUs (Intel Xeon).", "Our DFT code, r²SCAN relaxation (28 atoms, 24 k-points, 4 steps): 9 s on 16 vCPUs (AMD EPYC).", "Our DFT code, r²SCAN single point with band energies, 2 runs (28 atoms, 24 k-points): 13 s (bands at 20 k-points) and 16 s (bands at 48 k-points) on 16 vCPUs (Intel Xeon).", "Our DFT code, r²SCAN+SOC single point with band energies, 2 runs (28 atoms, 3×3×3 k-mesh): 38 s (bands at 11 k-points) and 40 s (with a search for the band edges over many further k-points) on 16 vCPUs (Intel Xeon).", "Together these used 41 vCPU-minutes."]}}